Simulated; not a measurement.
{"formula": "MnInF3", "space_group": "P-1", "property": "surface energy and band edges", "of": {"face": "(1 0 0)", "termination": "half a plane of In, with half a plane of F at 0.18 Å, half a plane of Mn at 1.06 Å, half a plane of F at 1.26 Å, half a plane of F at 1.35 Å, half a plane of F at 1.74 Å, half a plane of F at 1.83 Å, half a plane of Mn at 2.02 Å, half a plane of F at 2.91 Å, half a plane of In at 3.08 Å and In at 4.00 Å beneath it as cut"}, "method": {"name": "r²SCAN+U+rVV10 (U = 1.7 eV on Mn) on a slab", "program": "dft"}, "notes": ["The cut isn't flat, but goes round some atoms.", "The cut breaks 5.0 In–F (2.37 Å) and 5.0 Mn–F (2.18 Å) bonds per nm², for the two new faces together.", "With a U, the d or f electrons at a face may have several states, and no other was sought.", "The slab is bare and stoichiometric. A learned potential (PET-OMat) chose its cut and starting positions, from which r²SCAN+U+rVV10 relaxed it, with its middle held.", "The remaining notes are on the crystal's structure and ground state.", "In our tests on five chlorides and bromides, the gap in r²SCAN with a U was up to 1.5 eV too narrow. We have tested no fluoride, whose gap may be several eV too narrow.", "r²SCAN+U+rVV10 can choose the wrong magnetic order, or give one to a crystal that really has none."], "caution": "Some of these results are doubtful; see the notes after them.", "structure": {"cell": {"a": 4.272, "b": 5.878, "c": 6.909, "alpha": 98.72, "beta": 92.99, "gamma": 109.55}, "sites": [["Mn", "2i", 0.1203, 0.2687, 0.4209], ["In", "2i", 0.3852, 0.7628, 0.1047], ["F", "2i", 0.0489, 0.893, 0.3295], ["F", "2i", 0.0711, 0.3636, 0.146], ["F", "2i", 0.3416, 0.6496, 0.554]], "relaxed_in": "r²SCAN+U+rVV10 (U = 1.7 eV on Mn)", "starting_structure": "a calculated one from the Alexandria database", "slab": {"atoms": 60, "thickness_A": 12.0, "surface_cell": {"a": 5.88, "b": 13.82, "gamma": 98.7}}}, "values": {"surface_energy_J_per_m2": null, "ionisation_energy_eV": null, "electron_affinity_eV": null}, "ground_state": {"method": "r²SCAN+U+rVV10", "program": "dft", "energy_above_hull_meV_per_atom": 88, "magnetic_order": "antiferromagnetic"}, "notes_on_the_results": {"notes": ["More than 3.5 Å below the face, neighbouring atoms move 0.8 Å against each other as the slab relaxes, so it may no longer be a piece of this crystal. So its figures are unreliable, and none is given as a value.", "The remaining notes are on the crystal's structure and ground state.", "The crystal's relaxation began in space group C2/m with 10 atoms in the primitive cell, and didn't keep that symmetry.", "Another structure of this formula, one from the Materials Project in space group R3m, lies 33 meV per atom below the crystal."], "on_the_method": {"known_error": "None applies, since it gives no value."}}, "run_times": {"this_property": ["The learned potential PET-OMat, first guess at the structure, which DFT may not use (20 atoms): 12 s on 4 vCPUs (AMD EPYC).", "The learned potential PET-OMat, screening and relaxations of candidate slabs, 4 runs: from 1.7 min (at most 96 atoms, 1 face) to 6.9 min (at most 96 atoms, 12 faces) on 16 vCPUs (AMD EPYC), summing to 15 min.", "r²SCAN+U+rVV10 relaxation in a fixed cell, 9 runs (6 k-points, spin-polarised, cell with vacuum): from 34 s (40 atoms, 7 steps) to 2.1 min (100 atoms, 8 steps) on 16 vCPUs (AMD EPYC), summing to 10 min.", "r²SCAN+U+rVV10 single point, 16 runs (spin-polarised): from 8 s (20 atoms, 45 k-points) to 89 s (100 atoms, 8 k-points, cell with vacuum) on 16 vCPUs (AMD EPYC), summing to 8.5 min.", "r²SCAN+U+rVV10 single point with band energies, 5 runs (spin-polarised): from 9 s (20 atoms, 36 k-points, bands at 1 k-point) to 4.2 min (100 atoms, 8 k-points, bands at 22 k-points, cell with vacuum) on 16 vCPUs (AMD EPYC), summing to 9.2 min.", "HSE06 single point with band energies (20 atoms, 36 k-points, bands at 3 k-points, spin-polarised): 58 s on 16 vCPUs (AMD EPYC).", "HSE06 single point, 4 runs (spin-polarised, cell with vacuum): from 64 s to 3.3 min (both of those: 40 atoms, 4 k-points) on 16 vCPUs, summing to 8.8 min.", "Together these used 14 vCPU-hours.", "These runs were for 5 cuts of its faces together."]}}